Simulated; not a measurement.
{"formula": "Y10RuCd3", "space_group": "P6_3/mmc", "property": "electric field gradients and quadrupole couplings", "method": {"name": "r²SCAN", "program": "dft", "known_error": "In our tests on 74 crystals, none a known magnet or with a U, 83 quadrupole couplings lay typically 10% from the measured ones, but small ones can be far off, and in four salts with nearly degenerate d orbitals Fe's Mössbauer splittings were mostly 1.6 to 3 times too large."}, "notes": ["The gradients are for atoms at rest. Vzz is the tensor's principal value of largest size. A coupling is the size of eQVzz/h, for the isotope's tabulated quadrupole moment Q (Stone, IAEA, INDC(NDS)-0833, 2021). A site's number counts its element's sites in the structure's order.", "The gradients are those of the magnetic state, whose order, uneven filling of the orbitals or slight distortion can give a site a gradient or an asymmetry that the structure's symmetry forbids. Where it makes a site's atoms differ, the largest is given. An NQR line leaves out the hyperfine field of that order, which would split it."], "caution": "Some of these results are doubtful; see the notes after them.", "values": {"sites": {"Y1": {"Vzz_1e21_V_per_m2": -5.17, "asymmetry": 0.0}, "Y2": {"Vzz_1e21_V_per_m2": 0.4, "asymmetry": 0.35}, "Y3": {"Vzz_1e21_V_per_m2": -4.79, "asymmetry": 0.09}, "Ru": {"Vzz_1e21_V_per_m2": 11.3, "asymmetry": 0.0, "Vzz_axis": "along c", "isotope": "101Ru", "quadrupole_coupling_size_MHz": 126, "highest_NQR_line_MHz": 37.8}, "Cd": {"Vzz_1e21_V_per_m2": 5.21, "asymmetry": 0.85}}}, "structure": {"cell": {"a": 9.682, "c": 9.782}, "sites": [["Y", "2a", 0, 0, 0], ["Y", "6h", 0.5417, 0.0834, 0.25], ["Y", "12k", 0.21, 0.42, 0.0619], ["Ru", "2c", "1/3", "2/3", 0.25], ["Cd", "6h", 0.8853, 0.7706, 0.25]], "relaxed_in": "r²SCAN", "starting_structure": "a calculated one from the Materials Project"}, "ground_state": {"method": "r²SCAN", "program": "dft", "energy_above_hull_meV_per_atom": 0, "magnetic_order": "ferromagnetic", "kind_of_order_is_decided_in_this_method": false}, "notes_on_the_results": {"notes": ["By Löwdin's projections, Ru's d orbitals hold 7.63 electrons, and dxy + dx²−y² − (dxz + dyz)/2 − dz² is −0.04, with z along the axis of Vzz. These counts move charge from anions to cations, so they compare only between sites with like neighbours, and to about 0.03 electron. A positive imbalance makes Vzz more positive, but uneven p orbitals, which aren't counted, often outweigh it.", "At Y1, Y2, Y3 and Cd, a coarser mesh of k-points may change the gradient by up to a quarter, or by 0.04 × 10²¹ V/m² where it is small.", "Where the asymmetry is near 1, Vzz's sign and axis say little.", "The remaining notes are on the crystal's structure and ground state.", "The magnetic order is undecided, since the lowest states are too close to rank with confidence. DFT often gives a metal weak moments that the real one lacks, so this one's may not be real."]}, "run_times": {"this_property": ["r²SCAN single point with electric field gradients, 2 runs (28 atoms, spin-polarised): 80 s (5×5×5 k-mesh) and 2.4 min (162 k-points) on 16 vCPUs.", "r²SCAN single point (28 atoms, 5×5×5 k-mesh, spin-polarised): 1.7 min on 16 vCPUs (AMD EPYC).", "Together these used 86 vCPU-minutes."]}}